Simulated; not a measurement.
{"formula": "CsPu3F9", "space_group": "Amm2", "property": "effective masses", "method": {"name": "r²SCAN without spin–orbit coupling or phonons, as the bare bands' conductivity masses, averaged over each edge's carriers at 300 K", "program": "The DFT code and BoltzTraP2 26.3.1"}, "notes": ["A carrier's mass is the harmonic mean over directions.", "The distance to the next band is the least at one k-point, among the states within 0.1 eV of the edge.", "A density-of-states mass is that of one band with both spins which would hold as many carriers.", "The moments are held in their order, which a real crystal may have lost at 300 K. Another order, even of nearly the same energy, can halve or double a heavy mass.", "Values are capped at 50 mₑ. A heavier mass is only rough, and the interpolation's noise can make it far too light.", "In reality an actinide's 5f bands are much changed by spin–orbit coupling and by correlation, which are left out, so the figures for any edge that is made of them are only a rough guide.", "Coordinates of k are in the reciprocal axes of the conventional cell.", "The remaining notes are on the crystal's structure and ground state.", "A partly filled 5f shell has several states in r²SCAN, and a calculation can end in one that is up to 0.1 eV per atom above the lowest, with another gap and another ranking of the magnetic orders. An order of the 5f electrons can distort a crystal far more here than it really does: in our tests it strained a cubic one by 3.5%.", "r²SCAN puts the filled 5f levels of plutonium too high and the empty ones too low, so the real gap may be much wider than r²SCAN's, as it was by 1.5 to 2 eV in our tests of three dioxides.", "r²SCAN can choose the wrong magnetic order, or give one to a crystal that really has none."], "caution": "Some of these results are doubtful; see the notes after them.", "values": {"electron_mass_mₑ": 13, "electron_masses_by_direction_mₑ": {"along b": 6.2, "along a": 18, "along c": "over 50"}, "electron_density_of_states_mass_mₑ": 14, "effective_density_of_conduction_states_at_300_K_per_cm3": 1.3e+21, "conduction_bottom_at": "near k = (0.07, 0.55, 0)", "distance_to_the_next_conduction_band_of_its_spin_eV": 0.0, "distance_to_the_conduction_bottom_of_the_other_spin_eV": 0.29, "hole_mass_mₑ": 3.1, "hole_masses_by_direction_mₑ": {"along c": 2.1, "along a": 3.5, "along b": 4.7}, "hole_density_of_states_mass_mₑ": 2.8, "effective_density_of_valence_states_at_300_K_per_cm3": 1.2e+20, "valence_top_at": "near k = (0.49, 0.26, 1)", "distance_to_the_next_valence_band_of_its_spin_eV": 0.38, "distance_to_the_valence_top_of_the_other_spin_eV": "over 3"}, "structure": {"cell": {"a": 4.575, "b": 8.543, "c": 14.791}, "sites": [["Cs", "2a", 0, 0, 0], ["Pu", "2b", 0.5, 0, 0.4641], ["Pu", "4e", 0.5, 0.2338, 0.6977], ["F", "2a", 0, 0, 0.4637], ["F", "2b", 0.5, 0, 0.1562], ["F", "2b", 0.5, 0, 0.7772], ["F", "4d", 0, 0.244, 0.1858], ["F", "4e", 0.5, 0.1777, 0.3451], ["F", "4e", 0.5, 0.244, 0.5377]], "relaxed_in": "r²SCAN", "starting_structure": "a calculated one from the Alexandria database"}, "ground_state": {"method": "r²SCAN", "program": "dft", "energy_above_hull_meV_per_atom": 118, "magnetic_order": "ferromagnetic", "kind_of_order_is_decided_in_this_method": false}, "notes_on_the_results": {"notes": ["Electrons, whose edge lies at a point near k = (0.07, 0.55, 0): 6.17 mₑ along b, 18.3 along a and 110 along c, with a harmonic mean of 13.3. Their density-of-states mass, that of one band with both spins which would hold as many carriers as all their valleys do, is 13.9 mₑ. At the edge's own wavevector, the next band of its spin lies 0.13 eV higher. Among the states within 0.1 eV of the edge, that vertical distance falls to zero. The other spin's edge lies about 0.29 eV higher.", "Holes, whose edge lies at a point near k = (0.49, 0.26, 1): 2.13 mₑ along c, 3.55 along a and 4.65 along b, with a harmonic mean of 3.10. Their density-of-states mass, that of one band with both spins which would hold as many carriers as all their valleys do, is 2.81 mₑ. At the edge's own wavevector, the next band of its spin lies 0.49 eV lower. Among the states within 0.1 eV of the edge, that vertical distance falls to about 0.38 eV. The other spin's edge lies about 5.68 eV lower.", "HSE06 puts the conduction bottom at Γ, so the electrons' masses may differ from these.", "HSE06 puts the valence top at zone-boundary point k = (0.5, 0, 1), so the holes' masses may differ from these.", "The gap of these bands, 0.61 eV, is well under HSE06's, 1.16, so their edges may be other states than the real ones, or have other shapes.", "The remaining notes are on the crystal's structure and ground state.", "The crystal's relaxation began in space group P6/mmm with 13 atoms in the primitive cell, and didn't keep that symmetry.", "The ground state's moments on plutonium are the spins alone, without the orbital moments that spin–orbit coupling brings. The real moments on plutonium, and their order, may be quite different, or they may vanish.", "The magnetic order is undecided, since the lowest states are too close to rank with confidence.", "The gap depends on the order: in r²SCAN and on the same k-points, another state, with opposed spins and no net moment, has a gap that is 0.15 eV wider."], "on_the_method": {"known_error": "We have no test on magnets or on bands as narrow as its electrons' and holes', whose masses depend strongly on the functional, and whose real carriers often hop as small polarons."}}, "run_times": {"this_property": ["r²SCAN single point with band energies, 6 runs (13 atoms, 144 k-points, spin-polarised): from 57 s (bands at 2 k-points) to 5.5 min (bands at 320 k-points) on 16 vCPUs, summing to 14 min.", "BoltzTraP2, band interpolation and Boltzmann transport (13 atoms, 9 bands, 328 irreducible k-points): 4 s on 4 vCPUs (AMD EPYC).", "Together these used 3.8 vCPU-hours."]}}